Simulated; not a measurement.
{"formula": "Na2TcF7", "space_group": "C2/c", "property": "Bader charges", "method": {"name": "r²SCAN, with Bader's analysis of the density", "program": "our DFT code", "known_error": "In our tests on over 100 crystals, our DFT code's and VASP's mean charges of an element differed by 0.01 e in the median, and by about 0.3 e at most, in perchlorates, where our DFT code's match a calculation with all the electrons."}, "notes": ["A Bader charge is not an oxidation state: in a salt it's usually smaller, and in an alloy it also counts how the atoms share the space.", "Our own script averages the atoms' charges, and gives any maximum of the density on a bond between two like atoms of a non-metal or metalloid to those atoms.", "The remaining notes are on the crystal's structure and ground state.", "r²SCAN can choose the wrong magnetic order, or give one to a crystal that really has none."], "caution": "The crystal's structure or ground state is in some doubt; see the notes after the results.", "values": {"mean_charges_e": {"Na": 0.92, "Tc": 2.71, "F": -0.65}, "mean_basin_volumes_Å3": {"Na": 8.7, "Tc": 8.9, "F": 14.1}}, "structure": {"cell": {"a": 12.428, "b": 6.13, "c": 8.604, "beta": 128.28}, "sites": [["Na", "8f", 0.1924, 0.0785, 0.2877], ["Tc", "4e", 0, 0.6259, 0.25], ["F", "4e", 0, 0.942, 0.25], ["F", "8f", 0.0869, 0.3288, 0.0258], ["F", "8f", 0.1193, 0.373, 0.3753], ["F", "8f", 0.1623, 0.2996, 0.7772]], "relaxed_in": "r²SCAN", "starting_structure": "a calculated one from the Alexandria database"}, "ground_state": {"method": "r²SCAN", "program": "our DFT code", "energy_above_hull_meV_per_atom": 0, "magnetic_order": "antiferromagnetic"}, "notes_on_the_results": {"notes": ["The basins leave out 3% of the cell, where the density is under 0.001 electrons per bohr³.", "The remaining notes are on the crystal's structure and ground state.", "Without a U, the gap in r²SCAN of a compound with moments on an open d shell can be several times too narrow."]}, "run_times": {"this_property": ["Our DFT code, r²SCAN single point with Bader charges (20 atoms, 144 k-points, spin-polarised): 44 s on 16 vCPUs (Intel Xeon)."]}}